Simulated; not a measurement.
{"formula": "CrSb", "space_group": "P6_3/mmc", "property": "magnetocrystalline anisotropy and orbital moments", "method": {"name": "r²SCAN with spin–orbit coupling, in the projected form, by second variation, summed by tetrahedra, without the spins' canting", "program": "dft", "known_error": "On 20 ferromagnetic metals in our tests, given their measured structures and orders, it had the measured easy direction for 16 and the anisotropy constant within a factor of two for 10, but another order can reverse its sign. r²SCAN has no unique form for spins that can tilt. On 60 random magnets with small cells, in the DFT code but with smearing, older PAW data and coarser k-meshes, the spin–orbit part in its multicollinear form, which we trust less, differed from the projected form's by a median of 21%, and had the other sign for 6."}, "notes": ["The anisotropy is for 0 K, and includes the dipolar energy. We haven't tested the orbital moments against measurements.", "The remaining notes are on the crystal's structure and ground state.", "r²SCAN can give a metal moments that are too large, or that the real one lacks, and can choose the wrong order.", "r²SCAN's large moments on Cr made several metals' volumes over 5% too large in our tests."], "structure": {"cell": {"a": 4.173, "c": 5.531}, "sites": [["Cr", "2a", 0, 0, 0], ["Sb", "2c", "1/3", "2/3", 0.25]], "relaxed_in": "r²SCAN", "starting_structure": "a calculated one from the Open Quantum Materials Database"}, "values": {"anisotropy_constant_MJ_per_m3": 1.88, "anisotropy_energy_meV_per_magnetic_atom": 0.49, "easy_axis": "c", "direction_is_clear_of_the_k_point_error": true, "orbital_moments_μB": {"spins along c": {"Cr": 0.011}, "spins along a": {"Cr": 0.003}}}, "measured": ["The measured direction of the moments is along c, at 25 K, by polarised neutron diffraction, on a single crystal (Singh et al., arXiv:2511.16086, 2025).", "A measured direction is that of the real order, which may not be the calculated one, and can change with temperature."], "ground_state": {"method": "r²SCAN", "program": "dft", "energy_above_hull_meV_per_atom": 0, "magnetic_order": "antiferromagnetic"}, "notes_on_the_results": {"notes": ["In the calculated order, spins are opposed in all of the Cr–Cr pairs at 2.77 Å. The real crystal's pattern can be another.", "Spin–orbit coupling is added to the collinear state by second variation. In r²SCAN the spin moments within atomic spheres are Cr ±3.23 μB.", "The easiest direction is c. Spins along a cost 0.49 meV per magnetic atom more, and along [120], the hardest, 0.49. The barrier between the first two is K = 1.88 MJ/m³, to within about 0.18 from the k-points and how they are summed.", "In meV per magnetic atom, the energy along a less that along c is made of +0.50 from spin–orbit coupling in second variation with smearing, +0.10 from removing the smearing and −0.11 from the dipolar fields between the atoms (without a sample's shape). Half the change in each element's spin–orbit energy is Cr +0.08, Sb +0.42. That splits what two elements cause together equally between them, and would add up to the first part if second order were exact.", "Orbital moments are means over a site's atoms, projected on orthogonalised (Löwdin) atomic orbitals, in second variation, and positive where parallel to the atom's spin.", "The dipolar part is summed over the spin density of the run without spin–orbit coupling. It leaves out each atom's field on itself, taking an atom to be all the points that lie nearest to it.", "In its projected form, r²SCAN sees the spin density only along the direction that is being tested, so a tilt of the spins away from that direction has no exchange field. Symmetry lets the spins cant when they lie along some of these directions. The projected form leaves out the energy of that canting, which can exceed the whole anisotropy, and reverse its sign.", "The finest k-mesh has 8,505 points. The directions' energies are summed on it by tetrahedra, which have no smearing but converge more slowly with the k-mesh. The density, the spin and orbital moments and the elements' shares have a Gaussian smearing of 0.1 eV. The PAW data and the cutoff, of 528 eV, are the defaults of the DFT code.", "The remaining notes are on the crystal's structure and ground state.", "The crystal's relaxation began in space group Pnma with 8 atoms in the primitive cell, and ended within 0.03 Å of the higher symmetry of space group P6_3/mmc."]}, "run_times": {"this_property": ["r²SCAN single point (8 atoms, 315 k-points, spin-polarised): 55 s on 8 vCPUs (Intel Xeon).", "NumPy and SciPy, dipolar sum over the spin density: 4 s on 8 vCPUs (Intel Xeon).", "r²SCAN single point with force-theorem magnetic anisotropy, continued from the converged state, 2 runs (8 atoms, 315 k-points, spin-polarised): 12 min (2,520-point k-mesh for the non-self-consistent bands) and 25 min (8,505-point k-mesh for the non-self-consistent bands) on 8 vCPUs (Intel Xeon).", "Together these used 5.1 vCPU-hours."]}}